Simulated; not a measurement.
{"formula": "TiRhIrAl", "space_group": "F-43m", "property": "Mössbauer parameters", "of": {"nucleus": "193Ir"}, "method": {"name": "r²SCAN", "program": "dft", "known_error": "In our tests its isomer shifts missed 7 measured ones by 0.12 mm/s on average, of a range of 2.5, but none was in an alloy."}, "notes": ["The parameters are for atoms at rest. They are calculated with harder PAW data than usual. Velocities are for the γ ray of 73 keV.", "The hyperfine field rests on the calculated magnetic order, leaves out its orbital and dipolar parts, which can be as large, and isn't given as a value. It has hardly been tested at this nucleus, and may be several times off.", "The isomer shift is against Ir metal, from the density at the nucleus by a straight line that is fitted to the measured shifts of 7 sites. So few sites make the known error itself unsure, and five of them are complex ions, which we calculated in salts of our own choice.", "The values leave out spin–orbit coupling.", "The remaining notes are on the crystal's structure and ground state.", "The magnetic orders were compared without spin–orbit coupling, which is strong on Rh, and can change which is lowest."], "caution": "The crystal's structure or ground state is in some doubt; see the notes after the results.", "values": {"sites": {"Ir": {"isomer_shift_mm_per_s": 0.69, "quadrupole_splitting_mm_per_s": 0, "contact_hyperfine_field_T": null}}}, "structure": {"cell": {"a": 6.099}, "sites": [["Ti", "4a", 0, 0, 0], ["Rh", "4c", 0.25, 0.25, 0.25], ["Ir", "4d", 0.75, 0.75, 0.75], ["Al", "4b", 0.5, 0.5, 0.5]], "relaxed_in": "r²SCAN", "starting_structure": "a calculated one from the Alexandria database"}, "ground_state": {"method": "r²SCAN", "program": "dft", "energy_above_hull_meV_per_atom": 22, "magnetic_order": "ferromagnetic"}, "notes_on_the_results": {"notes": ["At Ir the calculation gives a contact hyperfine field of +153.2 T, counted as positive along the crystal's net spin moment.", "By Löwdin's projections, Ir's d orbitals hold 8.08 electrons. These counts move charge from anions to cations, so they compare only between sites with like neighbours, and to about 0.03 electron.", "The remaining notes are on the crystal's structure and ground state.", "DFT often gives a metal weak moments that the real one lacks, so this one's may not be real."]}, "run_times": {"this_property": ["r²SCAN single point with electric field gradients (4 atoms, 26×26×26 k-mesh, spin-polarised, 800 eV cutoff): 1.9 min on 16 vCPUs (AMD EPYC).", "r²SCAN single point with electric field gradients (4 atoms, 19×19×19 k-mesh, spin-polarised, 800 eV cutoff): 2.3 min on 4 vCPUs (AMD EPYC).", "r²SCAN single point (4 atoms, 16×16×16 k-mesh, spin-polarised): 57 s on 4 vCPUs (AMD EPYC).", "Together these used 44 vCPU-minutes."]}}